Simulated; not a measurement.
{"material": "P6₃/mmc Ti₃Al(0001) on P6₃/mmc Pt₂Si₃(0001)", "family": "joints between two conductors", "design": {"substrate": "Pt2Si3", "film": "Ti3Al", "fit": 1}, "method": "One abrupt interface between two stoichiometric slabs in vacuum, at 0 K, with the film strained to the substrate. Indices are on the axes of each space group's standard setting. Each crystal was relaxed beforehand in r²SCAN+rVV10 in VASP. The learned potential PET-MAD ranked its faces and endings, and with D3 chose the arrangement, and but for magnetic metals and some other magnets set the film's thinning and inner displacements and each slab's far face, which DFT holds as they are. r²SCAN+rVV10 in our DFT code (PAW, 480 eV, dipole correction) relaxed up to 6 Å on each side of the interface, and the same atoms of each slab alone, for up to three pairs of endings. The values are those of the pair with the highest work of separation less the cost of its two cuts, which is the potential's less what the bare slabs gain in DFT.", "check_against_measurements": {"summary": "The works were compared with published values for 30 pairs. The 6 pairs of solid elements, whose values rest on estimated surface energies, were 0.27 J/m² off (root mean square), but the 24 of a metal on a carbide, nitride or boride, mostly measured as liquid drops and then raised by 28% (the median by which the solid metals' calculated surface energies exceed their liquids' measured surface tensions), were 1.3 J/m² too high on average, and their differences hardly beat predicting none (1.15 against 1.26 J/m²). The work functions of 41 faces, nearly all of elements, were 0.31 eV off, and 0.11 eV too low on average. Works between other compounds, and the distance, are unchecked. About a fifth of the library was added after this comparison: most of its magnets, ordered alloys and semimetals, every crystal of over 24 atoms, and those with Pr, Nd or a noble gas.", "properties": {"work of separation": {"bar": "missed, with an error in a change of 1.18 J/m², against a bar of 0.45 and 1.44 for predicting no change", "least_change_taken_as_resolved": "1.45 J/m²"}, "contact potential": {"bar": "missed, with an error in a change of 0.41 eV, against a bar of 0.30 and 0.82 for predicting no change", "least_change_taken_as_resolved": "0.45 eV"}}}, "warnings": ["Nothing tests how far the two crystals would react in time, or whether this interface could be grown. Other faces, endings or oxygen contents can give very different values."], "substrate": {"formula": "Pt2Si3", "space_group": "P6_3/mmc", "lattice_lengths_A": [3.903, 3.903, 12.003], "face": "(0001)", "cells_in_the_ending": 1, "outer_planes_before_relaxing": "Si, Pt at 0.9 Å, Si at 2.2 Å", "on_the_relaxed_bare_face": "each element's outermost atom lies at a depth of 0.0 Å for Si and 0.7 Å for Pt", "bare_work_function_eV": 4.38}, "film": {"formula": "Ti3Al", "space_group": "P6_3/mmc", "lattice_lengths_A": [5.74, 5.74, 4.624], "face": "(0001)", "cells_in_the_ending": 1, "outer_planes_before_relaxing": "Ti₃Al, Ti₃Al at 2.3 Å", "on_the_relaxed_bare_face": "each element's outermost atom lies at a depth of 0.0 Å for Al and 0.1 Å for Ti", "note": "The lattice lengths are the unstrained crystal's, and the bare levels the strained film's.", "bare_work_function_eV": 4.29}, "fit": "4 cells of Ti₃Al(0001) on 9 of Pt₂Si₃(0001), with [1-210] along [11-20], in 118.7 Å² and 170 atoms; the film is strained by +2.0% and +2.0% in the plane and −1.0% along its normal", "values": {"work_of_separation_J_per_m2": 3.54, "shortest_distance_across_A": 2.38, "contact_potential_eV": -0.09}, "standard_errors": {"work_of_separation_J_per_m2": 0.03, "contact_potential_eV": 0.02}, "definitions": {"work_of_separation_J_per_m2": "The energy to part the interface into two relaxed slabs, with the film still strained.", "shortest_distance_across_A": "The shortest distance between an atom of the substrate and one of the film.", "contact_potential_eV": "The film's work function less the substrate's, on the bare faces that join.", "standard_errors": "Rough allowances for tied endings, a field in a slab, charge in r²SCAN's bands or a semimetal's gap on the k-mesh. They aren't statistical, and leave out the method's own error."}, "search": ["the learned potential PET-MAD, with D3's dispersion, relaxed 48 placings of 3 pairs of endings, and has a work of separation of 3.73 J/m² for this one", "Pt₂Si₃ ends, before relaxing and in one cell of its face, in Si, Pt at 0.9 Å, Si at 2.2 Å", "Ti₃Al ends, before relaxing and in one cell of its face, in Ti₃Al, Ti₃Al at 2.3 Å"], "other_endings": ["in the same DFT with Pt₂Si₃ ending in Pt, Si at 0.9 Å, Si at 2.4 Å, which ranks 0.04 J/m² behind: contact potential −0.12 eV and work of separation 3.60 J/m², with a bare work function of 4.41 eV for Pt₂Si₃ and Al–Pt nearest across (its joined cell's furthest atom, of Ti, moved 0.54 Å)", "in the same DFT with Pt₂Si₃ ending in Si, Pt at 1.4 Å, Si at 2.2 Å, which ranks 0.20 J/m² behind: contact potential +0.12 eV and work of separation 3.39 J/m², with a bare work function of 4.17 eV for Pt₂Si₃ and Al–Si nearest across (its joined cell's furthest atom, of Si, moved 0.58 Å)", "another pair of endings ties with the first, in this ranking or in the potential's alone, so its values could have come first"], "bonding": "shortest distance across 2.38 Å (Al–Si, the film's atom first); contacts within 1.17 times their covalent radii and 0.7 Å of both atoms' shortest: Al–Si 4.2 per nm² at 2.38–2.63 Å, Ti–Si 20.2 per nm² at 2.44–3.11 Å, Ti–Pt 12.6 per nm² at 2.82–3.25 Å, Al–Pt 2.5 per nm² at 2.88–2.95 Å", "structure": {"cell_A": [[11.708, 0.0, 0.0], [-5.854, 10.139, 0.0], [0.0, 0.0, 34.56]], "symbols": "Si Pt Si Pt Si Si Pt Si Pt Si Si Pt Si Pt Si Si Pt Si Pt Si Si Pt Si Pt Si Si Pt Si Pt Si Si Pt Si Pt Si Si Pt Si Pt Si Si Pt Si Pt Si Si Pt Si Pt Si Si Pt Si Pt Si Si Pt Si Pt Si Si Pt Si Pt Si Si Pt Si Pt Si Si Pt Si Pt Si Si Pt Si Pt Si Si Pt Si Pt Si Si Pt Si Pt Si Ti Ti Ti Al Ti Ti Ti Al Ti Ti Ti Al Ti Ti Ti Al Ti Ti Ti Al Ti Ti Ti Al Ti Ti Ti Al Ti Ti Ti Al Ti Ti Ti Al Ti Ti Ti Al Ti Ti Ti Al Ti Ti Ti Al Ti Ti Ti Al Ti Ti Ti Al Ti Ti Ti Al Ti Ti Ti Al Ti Ti Ti Al Ti Ti Ti Al Ti Ti Ti Al Ti Ti Ti Al", "substrate_atoms": 90, "positions_from_the_learned_potential_A": [[1.96, 1.15, 6.64], [0.01, 2.27, 7.31], [0.0, 0.02, 8.56], [-0.01, 2.25, 10.03], [1.94, 1.13, 10.89], [0.0, 2.27, 12.45], [1.96, 1.08, 13.28], [-0.01, 0.43, 14.76], [1.94, 1.5, 16.01], [-0.03, 2.5, 16.83], [0.01, 4.53, 6.64], [-1.94, 5.65, 7.31], [-1.95, 3.4, 8.56], [-1.96, 5.63, 10.03], [-0.01, 4.51, 10.89], [-1.95, 5.64, 12.45], [-0.01, 4.51, 13.37], [-1.95, 3.88, 14.97], [0.13, 4.91, 16.21], [-1.95, 5.96, 16.89], [-1.94, 7.91, 6.64], [-3.89, 9.03, 7.31], [-3.9, 6.78, 8.56], [-3.91, 9.01, 10.03], [-1.96, 7.89, 10.89], [-3.89, 8.97, 12.44], [-1.95, 7.86, 13.41], [-3.9, 7.1, 14.97], [-1.95, 8.34, 16.23], [-4.12, 9.39, 16.83], [5.86, 1.15, 6.64], [3.91, 2.27, 7.31], [3.91, 0.02, 8.56], [3.89, 2.25, 10.03], [5.85, 1.13, 10.89], [3.9, 2.22, 12.43], [5.86, 1.08, 13.28], [3.9, 0.24, 14.76], [5.85, 1.5, 16.01], [3.9, 2.65, 16.58], [3.91, 4.53, 6.64], [1.96, 5.65, 7.31], [1.96, 3.4, 8.56], [1.94, 5.63, 10.03], [3.9, 4.51, 10.89], [1.95, 5.54, 12.4], [3.91, 4.44, 13.31], [1.94, 3.7, 14.81], [3.9, 4.94, 16.03], [2.08, 6.25, 16.84], [1.96, 7.91, 6.64], [0.01, 9.03, 7.31], [0.0, 6.78, 8.56], [-0.01, 9.01, 10.03], [1.94, 7.89, 10.89], [-0.01, 8.98, 12.44], [1.93, 7.73, 13.22], [-0.0, 7.1, 14.97], [2.04, 8.37, 15.78], [0.21, 9.39, 16.83], [9.76, 1.15, 6.64], [7.81, 2.27, 7.31], [7.81, 0.02, 8.56], [7.8, 2.25, 10.03], [9.75, 1.13, 10.89], [7.81, 2.27, 12.45], [9.76, 1.05, 13.21], [7.81, 0.43, 14.76], [9.75, 1.62, 15.85], [7.83, 2.49, 16.83], [7.81, 4.53, 6.64], [5.86, 5.65, 7.31], [5.86, 3.4, 8.56], [5.85, 5.63, 10.03], [7.8, 4.51, 10.89], [5.86, 5.54, 12.4], [7.83, 4.51, 13.37], [5.86, 3.7, 14.81], [7.67, 4.91, 16.22], [5.71, 6.25, 16.85], [5.86, 7.91, 6.64], [3.91, 9.03, 7.31], [3.91, 6.78, 8.56], [3.89, 9.01, 10.03], [5.85, 7.89, 10.89], [3.9, 8.94, 12.43], [5.89, 7.73, 13.22], [3.9, 7.01, 14.69], [5.76, 8.37, 15.79], [3.9, 9.49, 16.76], [8.39, 3.44, 27.82], [-0.59, 3.44, 27.82], [9.76, 1.07, 27.81], [-1.95, 6.03, 27.92], [-0.52, 5.21, 25.63], [8.31, 5.21, 25.62], [-1.95, 7.7, 25.63], [9.75, 2.66, 25.56], [8.32, 3.49, 23.31], [-0.52, 3.48, 23.3], [9.75, 1.0, 23.3], [-1.95, 6.04, 23.31], [-0.5, 5.19, 21.2], [8.3, 5.19, 21.2], [-1.96, 7.72, 21.2], [9.75, 2.62, 21.07], [8.34, 3.64, 18.93], [-0.54, 3.64, 18.93], [9.75, 1.15, 18.64], [-1.95, 6.04, 19.24], [-0.39, 8.51, 27.82], [2.34, 8.51, 27.82], [0.98, 6.14, 27.81], [6.83, 0.96, 27.92], [8.27, 0.14, 25.63], [5.38, 0.14, 25.62], [6.83, 2.63, 25.63], [0.97, 7.73, 25.56], [-0.46, 8.56, 23.31], [2.41, 8.55, 23.3], [0.97, 6.07, 23.3], [6.83, 0.97, 23.31], [8.23, 0.15, 20.96], [5.33, 0.19, 20.96], [6.77, 2.65, 20.96], [1.02, 7.75, 21.08], [-0.57, 8.46, 18.96], [2.28, 8.47, 18.61], [0.85, 6.01, 18.95], [6.79, 0.97, 18.72], [2.54, 3.44, 27.82], [5.27, 3.44, 27.82], [3.9, 1.07, 27.81], [3.9, 6.03, 27.92], [5.34, 5.21, 25.63], [2.46, 5.21, 25.62], [3.9, 7.7, 25.63], [3.9, 2.66, 25.56], [2.47, 3.49, 23.31], [5.34, 3.48, 23.3], [3.9, 1.0, 23.3], [3.9, 6.04, 23.31], [5.31, 5.14, 20.97], [2.48, 5.13, 20.97], [3.9, 7.67, 20.96], [3.9, 2.66, 20.74], [2.22, 3.61, 18.23], [5.57, 3.61, 18.23], [3.89, 0.68, 18.2], [3.9, 5.99, 18.73], [5.47, 8.51, 27.82], [-3.52, 8.51, 27.82], [6.83, 6.14, 27.81], [0.97, 0.96, 27.92], [2.41, 0.14, 25.63], [11.24, 0.14, 25.62], [0.97, 2.63, 25.63], [6.83, 7.73, 25.56], [5.39, 8.56, 23.31], [-3.44, 8.55, 23.3], [6.82, 6.07, 23.3], [0.97, 0.97, 23.31], [2.45, 0.19, 20.96], [11.27, 0.15, 20.96], [1.03, 2.65, 20.97], [6.78, 7.75, 21.08], [5.52, 8.48, 18.61], [-3.34, 8.46, 18.96], [6.95, 6.01, 18.96], [1.01, 0.98, 18.72]], "relaxed_positions_A": [[1.96, 1.15, 6.64], [0.01, 2.27, 7.31], [0.0, 0.02, 8.56], [-0.01, 2.25, 10.03], [1.94, 1.13, 10.89], [-0.03, 2.27, 12.45], [1.91, 1.13, 13.3], [-0.06, 0.41, 14.78], [2.03, 1.29, 16.04], [0.11, 2.4, 16.82], [0.01, 4.53, 6.64], [-1.94, 5.65, 7.31], [-1.95, 3.4, 8.56], [-1.96, 5.63, 10.03], [-0.01, 4.51, 10.89], [-1.93, 5.69, 12.48], [-0.0, 4.5, 13.36], [-1.93, 3.86, 14.82], [0.28, 4.78, 16.18], [-1.97, 5.52, 16.81], [-1.94, 7.91, 6.64], [-3.89, 9.03, 7.31], [-3.9, 6.78, 8.56], [-3.91, 9.01, 10.03], [-1.96, 7.89, 10.89], [-3.9, 9.01, 12.45], [-1.94, 7.93, 13.41], [-3.98, 6.94, 14.9], [-1.96, 7.98, 16.27], [-4.08, 9.16, 16.83], [5.86, 1.15, 6.64], [3.91, 2.27, 7.31], [3.91, 0.02, 8.56], [3.89, 2.25, 10.03], [5.85, 1.13, 10.89], [3.9, 2.2, 12.44], [5.9, 1.15, 13.3], [3.9, -0.0, 14.77], [5.79, 1.25, 16.04], [3.92, 2.55, 16.54], [3.91, 4.53, 6.64], [1.96, 5.65, 7.31], [1.96, 3.4, 8.56], [1.94, 5.63, 10.03], [3.9, 4.51, 10.89], [1.96, 5.54, 12.41], [3.92, 4.44, 13.31], [1.97, 3.48, 14.65], [3.94, 4.85, 16.04], [2.14, 6.17, 16.83], [1.96, 7.91, 6.64], [0.01, 9.03, 7.31], [0.0, 6.78, 8.56], [-0.01, 9.01, 10.03], [1.94, 7.89, 10.89], [0.01, 9.01, 12.45], [1.91, 7.73, 13.23], [0.07, 6.97, 14.91], [2.16, 8.34, 15.78], [0.18, 9.13, 16.84], [9.76, 1.15, 6.64], [7.81, 2.27, 7.31], [7.81, 0.02, 8.56], [7.8, 2.25, 10.03], [9.75, 1.13, 10.89], [7.84, 2.3, 12.45], [9.75, 1.05, 13.24], [7.88, 0.39, 14.8], [9.76, 1.72, 15.9], [7.7, 2.39, 16.82], [7.81, 4.53, 6.64], [5.86, 5.65, 7.31], [5.86, 3.4, 8.56], [5.85, 5.63, 10.03], [7.8, 4.51, 10.89], [5.87, 5.53, 12.41], [7.85, 4.53, 13.38], [5.86, 3.46, 14.64], [7.48, 4.76, 16.21], [5.7, 6.23, 16.85], [5.86, 7.91, 6.64], [3.91, 9.03, 7.31], [3.91, 6.78, 8.56], [3.89, 9.01, 10.03], [5.85, 7.89, 10.89], [3.91, 8.94, 12.44], [5.91, 7.72, 13.23], [3.91, 6.87, 14.56], [5.66, 8.36, 15.77], [3.9, 9.55, 16.85], [8.4, 3.43, 27.81], [-0.59, 3.43, 27.81], [9.76, 1.07, 27.8], [-1.95, 6.03, 27.91], [-0.51, 5.2, 25.62], [8.31, 5.2, 25.61], [-1.95, 7.7, 25.62], [9.76, 2.65, 25.55], [8.32, 3.48, 23.3], [-0.51, 3.48, 23.29], [9.75, 0.99, 23.29], [-1.95, 6.03, 23.29], [-0.51, 5.19, 21.14], [8.32, 5.18, 21.14], [-1.96, 7.69, 21.18], [9.76, 2.61, 21.04], [8.41, 3.65, 18.83], [-0.61, 3.67, 18.83], [9.76, 1.16, 18.68], [-1.95, 6.1, 19.12], [-0.38, 8.5, 27.81], [2.34, 8.5, 27.81], [0.98, 6.14, 27.8], [6.83, 0.96, 27.91], [8.27, 0.13, 25.62], [5.39, 0.13, 25.61], [6.83, 2.63, 25.62], [0.98, 7.72, 25.55], [-0.46, 8.55, 23.3], [2.41, 8.55, 23.29], [0.97, 6.06, 23.29], [6.83, 0.96, 23.29], [8.26, 0.12, 20.96], [5.33, 0.23, 20.96], [6.8, 2.64, 20.92], [1.07, 7.74, 21.1], [-0.52, 8.45, 19.07], [2.28, 8.41, 18.6], [0.88, 6.05, 18.97], [6.8, 0.86, 18.71], [2.54, 3.43, 27.81], [5.27, 3.43, 27.81], [3.91, 1.07, 27.8], [3.9, 6.03, 27.91], [5.34, 5.2, 25.62], [2.46, 5.2, 25.61], [3.9, 7.7, 25.62], [3.9, 2.65, 25.55], [2.47, 3.48, 23.3], [5.34, 3.48, 23.29], [3.9, 0.99, 23.29], [3.9, 6.03, 23.29], [5.32, 5.09, 20.97], [2.48, 5.1, 20.96], [3.9, 7.66, 20.97], [3.9, 2.65, 20.82], [2.35, 3.52, 18.31], [5.45, 3.51, 18.35], [3.9, 0.83, 18.43], [3.91, 5.99, 18.76], [5.47, 8.5, 27.81], [-3.51, 8.5, 27.81], [6.83, 6.14, 27.8], [0.98, 0.96, 27.91], [2.42, 0.13, 25.62], [11.24, 0.13, 25.61], [0.98, 2.63, 25.62], [6.83, 7.72, 25.55], [5.4, 8.55, 23.3], [-3.44, 8.55, 23.29], [6.83, 6.06, 23.29], [0.98, 0.96, 23.29], [2.47, 0.22, 20.96], [11.26, 0.12, 20.97], [1.0, 2.64, 20.93], [6.74, 7.74, 21.1], [5.54, 8.41, 18.6], [-3.4, 8.44, 19.06], [6.93, 6.04, 18.99], [1.0, 0.87, 18.71]], "largest_force_eV_per_A": 0.07}, "run_times": ["structure search with the learned potential PET-MAD and D3 (170 atoms): 481 s on 16 vCPUs (AMD EPYC).", "r²SCAN+rVV10 relaxation of a slab in our DFT code, 7 runs (80 to 170 atoms): 44 to 1,078 s each on 16 vCPUs (AMD EPYC, Intel Xeon).", "r²SCAN+rVV10 single point of a slab in our DFT code, 3 runs (170 atoms): 200 to 542 s each on 60 vCPUs (AMD EPYC, Intel Xeon).", "r²SCAN+rVV10 single point of a slab in our DFT code, 4 runs (80 to 90 atoms): 66 to 164 s each on 16 vCPUs (AMD EPYC, Intel Xeon)."]}